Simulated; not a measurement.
{"formula": "C7H7NO6Zn", "space_group": "C2/c", "property": "lattice thermal conductivity", "of": {"temperature_K": 300}, "method": {"name": "the phonons' Boltzmann equation with three-phonon, four-phonon and isotope scattering, and wave-like tunnelling between branches, on forces from r²SCAN+rVV10", "program": "The DFT code, phono3py 4.13 and FourPhonon 1.3, with our own scripts for the force constants", "known_error": "In our tests near 300 K, some in PBEsol, crystals that were too anharmonic for this method or had imaginary modes came out at 0.3 to 4 times the measured value."}, "notes": ["An element's sites are numbered in the order in which the structure lists them.", "Wavevectors q are in the reciprocal axes of the conventional cell.", "The remaining notes are on the crystal's structure and ground state.", "The gap in r²SCAN+rVV10 is typically 20 to 30% too narrow, by our tests."], "caution": "Some of these results are doubtful; see the notes after them.", "structure": {"cell": {"a": 9.986, "b": 11.892, "c": 7.042, "beta": 106.44}, "sites": [["N", "4e", 0, 0.1577, 0.25], ["H", "4e", 0, 0.8327, 0.25], ["H", "8f", 0.0735, 0.4019, 0.6216], ["H", "8f", 0.1101, 0.2743, 0.6042], ["H", "8f", 0.1964, 0.1493, 0.2112], ["Zn", "4e", 0, 0.3428, 0.25], ["C", "4e", 0, 0.9238, 0.25], ["C", "8f", 0.1108, 0.0999, 0.2318], ["C", "8f", 0.1171, 0.017, 0.7371], ["C", "8f", 0.246, 0.0779, 0.7282], ["O", "8f", 0.0395, 0.3324, 0.548], ["O", "8f", 0.1424, 0.4773, 0.2527], ["O", "8f", 0.2413, 0.1823, 0.7034]], "relaxed_in": "r²SCAN+rVV10", "starting_structure": "a measured one from the Crystallography Open Database"}, "values": {"conductivity_W_per_m_K": null}, "ground_state": {"method": "r²SCAN+rVV10", "program": "dft", "energy_above_hull_meV_per_atom": 139, "magnetic_order": "none"}, "notes_on_the_results": {"notes": ["The conductivity isn't settled, since the calculation gives its phonons a mean width of 10.0% of their frequencies, which is too wide for the method, whose limit is 8%. That width may be the method's error, since the crystal has stiff bonds, with phonons up to 3416 cm⁻¹, and where such bonds swing, as in a molecular ion, this method can overstate four-phonon scattering. Without four-phonon scattering, whose calculated rates are unsure once they are so high, the mean width would be 3.1%. The fitted force constants give no imaginary phonon.", "Much of the heat would pass by tunnelling between modes, which this method overestimates in a crystal of weakly bound layers, chains or molecules. The solution itself came to 1.39 W/(m K), as a mean over directions. That and the figures below may be far off, and count as no values. In our tests, crystals that were too anharmonic mostly came out at 0.4 to 0.9 times their measured conductivities, but CuI at 4 times. The force constants were fitted to the forces in 70 randomly displaced supercells, with Born charges found by perturbation theory with r²SCAN.", "By direction, the solution came to 1.58 W/(m K) along a, 1.79 along b and 0.87 along c, and its principal values are 0.81, 1.58 and 1.79. The lowest lies along the normal to a and b. The lowest isn't settled, since much of it is tunnelling between modes, which this method overestimates across weakly bound layers or chains.", "The heat capacity is 2.02 MJ/(m³ K). In displacements as large as classical thermal motion's, the cubic forces are 13% of the harmonic ones. The strongest bonds set that figure, which says little of a loosely held atom. Over all the modes, most of which carry little heat, the phonons' widths are on average 10.0% of their frequencies, and would be 3.1% without four-phonon scattering. Four-phonon collisions make 37% of the scattering of those that carry the heat.", "Half of the heat is carried by phonons below 50 cm⁻¹, and nine tenths below 191, in a spectrum that reaches 3416 and whose widest gap runs from 1682 to 3193. Half is carried by free paths of over 7.5 nm, in modes that hold 0.83% of the heat capacity. Half is carried by phonons that are faster than 2.2 km/s, and half by those that live longer than 2.7 ps. These medians follow whichever modes still carry the heat, so more scattering can raise them.", "By frequency, in steps of 50 cm⁻¹ from zero, the shares of the heat are 50, 33, 4, 5, 3, 1, 0 and 1%, with 4% above 400. By branch, counted from the lowest at each wavevector, the first 6 carry 30, 25, 8, 8, 6 and 3%, and the other 126 together 21%.", "These are the 8 modes with the largest shares of the heat on this mesh of 90 wavevectors, each with its number of equivalent wavevectors, its frequency, speed and lifetime, and their joint share: branch 2 at q = (0, 0, 1/5), ×2, 24 cm⁻¹, 2.3 km/s, 18 ps, 5.5%; branch 1 at q = (0, 1/3, 0), ×2, 21 cm⁻¹, 2.5 km/s, 14 ps, 4.8%; branch 1 at q = (1/3, 0, −1/5), ×2, 27 cm⁻¹, 2.2 km/s, 14 ps, 4.5%; branch 4 at q = (0, 1/3, 0), ×2, 63 cm⁻¹, 5.7 km/s, 2.3 ps, 4.2%; branch 2 at q = (1/3, 0, 0), ×2, 41 cm⁻¹, 3.1 km/s, 6.1 ps, 4.0%; branch 1 at q = (1/3, 1/3, −1/5), ×4, 33 cm⁻¹, 2.1 km/s, 8.2 ps, 3.9%; branch 1 at q = (1/3, 0, 0), ×2, 23 cm⁻¹, 2.4 km/s, 8.1 ps, 3.3%; branch 2 at q = (0, 1/3, 0), ×2, 34 cm⁻¹, 3.2 km/s, 5.7 ps, 3.1%. The modes nearest Γ also stand for the longer waves that the mesh misses, so their shares, and those of the lowest frequencies, depend on the mesh. The four-phonon rates are sampled at random, so the lifetime and share of a mode that is scattered mostly that way can be far off.", "It would be 42% higher without four-phonon scattering, the same with one isotope of each element, and the same by relaxation times, which treat every collision as resisting the flow. Tunnelling between modes gives 51% of it, or 0.71 W/(m K), which is left out of the shares of the heat above. Our own correction for the longest sound waves, which phono3py's mesh samples poorly, gives 11% of the conductivity. In grains of 100 nm, whose walls scatter every phonon, it is 1.31 W/(m K), or 94% as much. That includes 0.71 W/(m K) of tunnelling, which was calculated again with the walls' scattering added to the modes' widths. Of the heat in those grains, tunnelling aside, half is carried below 55 cm⁻¹ and nine tenths below 206, and the lowest three branches carry 59%. Tunnelling isn't calculated again for the mean values without four-phonon scattering and with one isotope of each element, but is held at 0.71 W/(m K).", "By the fitted force constants, the lowest optical mode at Γ is 46 cm⁻¹, moving the atoms mostly along a, with 40% of its kinetic energy on Zn, 28% on C and 24% on O (11% on O3 and 11% on O2); and the lowest mode of the waves that double the cell, at q = (0, 0, 1/2), is 38 cm⁻¹, moving the atoms mostly along a, with 32% of its kinetic energy on C, 32% on O (12% on O2 and 12% on O3) and 29% on Zn. Under 40 cm⁻¹ the fit can be off by tens of cm⁻¹, and can hide a weak instability. A mode can be low because its atoms are heavy, so these shares needn't show which atom is held most loosely.", "At 300 K its phonons are strongly damped. Heat then also shifts their frequencies, which is left out, and can change the value by a third or more. The widths and the four-phonon share may be too high, and the conductivity too low, since the crystal has stiff bonds, with phonons up to 3416 cm⁻¹, and where such bonds swing, as in a molecular ion, this method can overstate four-phonon scattering. Hydrogen's zero-point motion is large, and its effect on the force constants is left out. In our test, r²SCAN gave LiH 1.5 times its measured conductivity, and NaH 3 times a pressed pellet's.", "A separate calculation of its harmonic spectrum, by frozen waves, found no imaginary mode at its own wavevectors."]}, "run_times": {"this_property": ["Drawing of randomly displaced supercells: 8 s on 4 vCPUs (AMD EPYC).", "r²SCAN+rVV10 single point, 74 runs: from 6 s (176 atoms, 2 k-points) to 32 s (220 atoms, 4 k-points) on 16 vCPUs, summing to 18 min.", "r²SCAN DFPT permittivity and Born charges with their ground state (44 atoms, 24 k-points, further k-points of its own for the field's response): 17 s on 16 vCPUs (AMD EPYC).", "phono3py and FourPhonon, phonon Boltzmann transport with three-phonon scattering and randomly sampled four-phonon processes, after a fit of force constants to given forces (44 atoms, 90 three-phonon q-points): 19 min on 16 vCPUs (AMD EPYC).", "Together these used 10 vCPU-hours."]}}